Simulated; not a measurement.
{"series": "One layer on GaSe-type GaInS₂ (S–Ga–In–S from the bottom), antiparallel, on a common lattice", "what_changes": "the upper layer", "about": "These values are gathered from the members' own records, and the series may have further members that aren't given here. A pair of members is compared in the methods that have both. The methods disagree on it if two put it in opposite orders, each by more than any stated margin, and it's otherwise too close to tell if one is within that margin. Signs are counted likewise. A percentage is null where the mean size is within the margin. Agreement between methods doesn't show that they're right.", "quantities": [{"quantity": "the barrier to sliding out of the lower hollow, in meV per cell"}, {"quantity": "the binding energy, in meV/Å²"}, {"quantity": "the spacing in the lower hollow, in Å", "methods_and_checks": ["Plane-wave PAW DFT in VASP, for free-standing layers with static nuclei, each in its method's own structure. Any values in HSE06 or the RPA are instead single points on the r²SCAN+rVV10 structures. Each layer's type of structure is assumed, and it may never have been made in that form. r²SCAN+rVV10's steps are 10% off measured ones in bilayers and 20% in thicker stacks, for BN and dichalcogenides. It puts MoS₂'s above those of WS₂, MoSe₂ and WSe₂, where the one study of all four puts it lowest. Barriers, binding energies and gaps weren't checked against measurements, and the one wall's width that was is 51% too large. "], "members": [{"member": "GaSe-type GaInS₂ (S–Ga–In–S from the bottom)", "r²SCAN+rVV10": 3.13, "LDA": 2.951}, {"member": "GaSe-type GaInS₂ (S–In–Ga–S from the bottom)", "r²SCAN+rVV10": 3.095, "LDA": 2.913}], "agreement": {"margin": 0.005, "all methods": {"on_each_member's_sign": {"agree": 2, "disagree": 0}, "on_each_pair's_order": {"agree": 0, "disagree": 1}}, "LDA against r²SCAN+rVV10": {"on_each_member's_sign": {"agree": 2, "disagree": 0}, "on_each_pair's_order": {"agree": 1, "disagree": 0}, "mean_difference": -0.181, "mean_absolute_difference_as_percent_of_the_mean_size": 5.8, "mean_absolute_difference_in_changes_between_members_as_percent_of_their_mean_size": 8.6}}}, {"quantity": "the gap in the hollow that is lower in r²SCAN+rVV10, in eV", "methods_and_checks": ["Plane-wave PAW DFT in VASP, for free-standing layers with static nuclei, each in its method's own structure. Any values in HSE06 or the RPA are instead single points on the r²SCAN+rVV10 structures. Each layer's type of structure is assumed, and it may never have been made in that form. r²SCAN+rVV10's steps are 10% off measured ones in bilayers and 20% in thicker stacks, for BN and dichalcogenides. It puts MoS₂'s above those of WS₂, MoSe₂ and WSe₂, where the one study of all four puts it lowest. Barriers, binding energies and gaps weren't checked against measurements, and the one wall's width that was is 51% too large. "], "members": [{"member": "GaSe-type GaInS₂ (S–Ga–In–S from the bottom)", "r²SCAN+rVV10": 1.874, "LDA": 1.482, "HSE06": 2.332}, {"member": "GaSe-type GaInS₂ (S–In–Ga–S from the bottom)", "r²SCAN+rVV10": 2.016, "LDA": 1.569, "HSE06": 2.489}], "agreement": {"margin": 0.02, "all methods": {"on_each_member's_sign": {"agree": 2, "disagree": 0}, "on_each_pair's_order": {"agree": 1, "disagree": 0}}, "LDA against r²SCAN+rVV10": {"on_each_member's_sign": {"agree": 2, "disagree": 0}, "on_each_pair's_order": {"agree": 1, "disagree": 0}, "mean_difference": -0.42, "mean_absolute_difference_as_percent_of_the_mean_size": 21.6, "mean_absolute_difference_in_changes_between_members_as_percent_of_their_mean_size": 38.7}, "HSE06 against r²SCAN+rVV10": {"on_each_member's_sign": {"agree": 2, "disagree": 0}, "on_each_pair's_order": {"agree": 1, "disagree": 0}, "mean_difference": 0.465, "mean_absolute_difference_as_percent_of_the_mean_size": 23.9, "mean_absolute_difference_in_changes_between_members_as_percent_of_their_mean_size": 10.6}}}]}